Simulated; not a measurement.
{"formula": "MoS2", "space_group": "P6_3/mmc", "property": "point defect", "of": {"defect": "Nb on Mo's site"}, "method": {"name": "HSE06 supercell at one k-point, with the atoms held where r²SCAN+rVV10 left them after a search in PBEsol, and corrected for its size", "program": "VASP 6.6.1, with our DFT code for the band gap and the permittivities, and pydefect 0.10.1 for the correction", "known_error": "Only two deep acceptors' levels were checked, which were 0.06 and 0.13 eV deeper than measured."}, "notes": ["Charges from +1 to −1 were calculated, in a supercell of 54 atoms whose images lie 9.5 Å apart. There, at one mean-value k-point, away from Γ, VASP relaxed ten defect structures with PBEsol, and then, with r²SCAN+rVV10, the best at each charge that the defect held. A relaxation stops, often at its first step in the second functional, once it is predicted to gain under 4 meV more in the first or 8 meV in the second, and that gain is counted. One that runs out of steps may have up to 50 meV left. The size correction (after Kumagai and Oba) uses a static permittivity of 4.2 to 13.5 by axis.", "Where Nb has a partly filled d or f shell, its levels are less sure, since its structures and spins come from semilocal functionals, and a hybrid too can misplace such a shell.", "Each charge's spin was chosen at a k-point that splits degenerate levels, and in PBEsol unless another came close there, so a higher one may be the true one. Only the nearest neighbours are listed, so longer bonds may be left out.", "The remaining notes are on the crystal's structure and ground state.", "A crystal with this formula and space group has been made, but this one began from another, predicted structure, and needn't have the same arrangement of atoms.", "The gap in r²SCAN+rVV10 is typically 20 to 30% too narrow, by our tests."], "caution": "Some of these results are doubtful; see the notes after them.", "values": {"host_band_gap_eV": 1.75, "stable_charges": [0, -1], "transition_levels": [{"charges": "0/-1", "above_valence_band_eV": 0.43, "below_conduction_band_eV": 1.32}]}, "structure": {"cell": {"a": 3.171, "c": 13.567}, "sites": [["Mo", "2c", "1/3", "2/3", 0.25], ["S", "4e", 0, 0, 0.1353]], "relaxed_in": "r²SCAN+rVV10", "starting_structure": "a calculated one from the Alexandria database"}, "ground_state": {"method": "r²SCAN+rVV10", "program": "our DFT code", "energy_above_hull_meV_per_atom": 24, "magnetic_order": "none"}, "notes_on_the_results": {"notes": ["The perfect crystal gains by a distortion that a defect or a carrier set off in another calculation, so it is probably unstable at 0 K, and these numbers are for the undistorted form.", "VASP then ran HSE06 on three of the defect's structures and on the perfect cell, with the atoms held. Those are the states that were stable in r²SCAN or might become so, with any other spin that lay lowest in PBEsol but that neither of the two could hold, and the hybrid hasn't tested any other charge. The valence-band top is the perfect cell's highest level, moved by r²SCAN's step from its k-point to the true top, and the gap of 1.7 eV is HSE06's by our DFT code.", "A carrier is widely spread in the hybrid. In so small a cell its exchange with itself and the size correction then make its level too deep, so that isn't settled.", "A charge of +1 isn't counted, since its last carriers are probably the band's own, which only so small a cell holds near the defect.", "As the Fermi level rises through the gap, the defect's charge seems to go from +1 to 0, then −1. (+1/0) isn't settled, and came out 0.04 eV above the valence-band top and 1.70 eV below the conduction-band bottom. (0/−1) lies 0.43 eV above the valence-band top and 1.32 eV below the conduction-band bottom.", "Counting from the valence-band top, the study from r²SCAN+rVV10's energies, in the same gap, has (0/−1) at 0.44 eV.", "At a charge of +1, it has 6 S at 2.44 Å, where Mo had 6 S at 2.40 Å. At a charge of 0, with one unpaired electron and 81% of the atoms' spin on seven Mo and one Nb, it has 6 S at 2.45 Å, where Mo had 6 S at 2.40 Å. At a charge of −1, it has 6 S at 2.45 Å, where Mo had 6 S at 2.40 Å.", "At a charge of +1 a carrier has a wide orbital, which in so small a cell gains up to 0.12 eV too much by exchange with itself, so it may be bound that much less.", "The remaining notes are on the crystal's structure and ground state.", "The crystal lies 24 meV per atom above another structure of this formula, a measured one (COD 1531960) in space group P6_3/mmc too but with its atoms arranged differently."]}, "run_times": {"this_property": ["Our DFT code, r²SCAN single point, 2 runs (6 atoms): 5 s (98 k-points) and 6 s (432 k-points) on 4 vCPUs (AMD EPYC).", "Our DFT code, r²SCAN single point with band energies, 4 runs (6 atoms): from 4 s (98 k-points, bands at 16 k-points) to 6 s (98 k-points, bands at 67 k-points) on 4 vCPUs (AMD EPYC), summing to 20 s.", "Our DFT code, HSE06 single point with band energies (6 atoms, 162 k-points, bands at 1 k-point): 23 s on 16 vCPUs (AMD EPYC).", "Our DFT code, r²SCAN DFPT Γ-point phonons, permittivity and Born charges with their ground state (6 atoms, 162 k-points, further k-points of its own for the field's response): 35 s on 4 vCPUs (AMD EPYC).", "pydefect, finite-size charge corrections, 12 runs: 2 to 3 s each on 4 vCPUs, summing to 25 s.", "Its runs, timed or not, include those on the perfect crystal, and the semilocal search for the defect's structures."]}}